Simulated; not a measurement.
{"series": "infrared bands: on several surfaces: InMe₃ binds at X–H and loses Me as CH₄", "what_changes": "the surface", "about": "These values are gathered from the members' own records, and the series may have further members that aren't given here. A pair of members is compared in the methods that have both. The methods disagree on it if two put it in opposite orders, each by more than any stated margin, and it's otherwise too close to tell if one is within that margin. Signs are counted likewise. A percentage is null where the mean size is within the margin. Agreement between methods doesn't show that they're right.", "quantities": [{"quantity": "the harmonic wavenumber of the mean O–H stretch of hydrogen-bonded OH on A and M, after the step, in cm⁻¹", "methods_and_checks": ["Plane-wave PAW DFT on slabs in VASP 6.6.1, with each method's force constants at its own minimum, for the atoms around the named group alone. In the quantity's name, M stands for an added group's central atom, A for one of the face's own atoms other than C, N, O or a chalcogen, and Hal for a halogen. A mean is over r²SCAN+rVV10's modes of that motion, by our code's assignment, whatever their phase or intensity, so neither it nor a highest mode need be where a member's band peaks. The other methods' modes are matched to those. Anharmonicity, which these values lack, lowers a stretch of H by about 4%, or more if it's hydrogen-bonded. Against 27 measured bands of groups on oxides and nitrides, mostly as powders or films, r²SCAN+rVV10's wavenumbers (with anharmonicity for stretches of H, and otherwise harmonic) are a median 1.5% off, or 27 cm⁻¹, with 11 too high. 25 are within 6%, and the worst is 9% off. Of 24 differences of 20 cm⁻¹ or more between like bands, 19 have the right sign, and their median error is 60%. 2 more measured bands couldn't be matched with a calculated one. 1 hadn't finished, and couldn't turn the verdict. That missed our marks, which were a median of 2.5%, nine in ten within 6%, four signs in five, and differences to 50%."], "members": [{"member": "hydroxylated monoclinic HfO₂(-111), with 2.3 terminal OH and 2.3 bridging OH per nm²", "note": "Here it's the mean O–H stretch of hydrogen-bonded OH on Hf and In. Its own record lists a doubt.", "r²SCAN+rVV10": 3727.0, "rev-vdW-DF2": 3598.0, "PBEsol": 3579.0}, {"member": "α-cristobalite SiO₂(101) with 4.9 single silanols per nm²", "note": "Here it's the mean O–H stretch of hydrogen-bonded OH on In and Si.", "r²SCAN+rVV10": 3585.0, "rev-vdW-DF2": 3425.0, "PBEsol": 3361.0}], "agreement": {"margin": 10.0, "all methods": {"on_each_member's_sign": {"agree": 2, "disagree": 0}, "on_each_pair's_order": {"agree": 1, "disagree": 0}}, "rev-vdW-DF2 against r²SCAN+rVV10": {"on_each_member's_sign": {"agree": 2, "disagree": 0}, "on_each_pair's_order": {"agree": 1, "disagree": 0}, "mean_difference": -144.0, "mean_absolute_difference_as_percent_of_the_mean_size": 4.0, "mean_absolute_difference_in_changes_between_members_as_percent_of_their_mean_size": 21.8}, "PBEsol against r²SCAN+rVV10": {"on_each_member's_sign": {"agree": 2, "disagree": 0}, "on_each_pair's_order": {"agree": 1, "disagree": 0}, "mean_difference": -186.0, "mean_absolute_difference_as_percent_of_the_mean_size": 5.1, "mean_absolute_difference_in_changes_between_members_as_percent_of_their_mean_size": 53.5}}}, {"quantity": "the harmonic wavenumber of the mean C–H stretch of CH₃ on M, after the step, in cm⁻¹", "methods_and_checks": ["Plane-wave PAW DFT on slabs in VASP 6.6.1, with each method's force constants at its own minimum, for the atoms around the named group alone. In the quantity's name, M stands for an added group's central atom, A for one of the face's own atoms other than C, N, O or a chalcogen, and Hal for a halogen. A mean is over r²SCAN+rVV10's modes of that motion, by our code's assignment, whatever their phase or intensity, so neither it nor a highest mode need be where a member's band peaks. The other methods' modes are matched to those. Anharmonicity, which these values lack, lowers a stretch of H by about 4%, or more if it's hydrogen-bonded. Against 27 measured bands of groups on oxides and nitrides, mostly as powders or films, r²SCAN+rVV10's wavenumbers (with anharmonicity for stretches of H, and otherwise harmonic) are a median 1.5% off, or 27 cm⁻¹, with 11 too high. 25 are within 6%, and the worst is 9% off. Of 24 differences of 20 cm⁻¹ or more between like bands, 19 have the right sign, and their median error is 60%. 2 more measured bands couldn't be matched with a calculated one. 1 hadn't finished, and couldn't turn the verdict. That missed our marks, which were a median of 2.5%, nine in ten within 6%, four signs in five, and differences to 50%."], "members": [{"member": "hydroxylated monoclinic HfO₂(-111), with 2.3 terminal OH and 2.3 bridging OH per nm²", "note": "Here it's the mean C–H stretch of CH₃ on In. Its own record lists a doubt.", "r²SCAN+rVV10": 3082.0, "rev-vdW-DF2": 3006.0, "PBEsol": 3020.0}, {"member": "α-cristobalite SiO₂(101) with 4.9 single silanols per nm²", "note": "Here it's the mean C–H stretch of CH₃ on In.", "r²SCAN+rVV10": 3098.0, "rev-vdW-DF2": 3025.0, "PBEsol": 3041.0}], "agreement": {"margin": 10.0, "all methods": {"on_each_member's_sign": {"agree": 2, "disagree": 0}, "on_each_pair's_order": {"agree": 1, "disagree": 0}}, "rev-vdW-DF2 against r²SCAN+rVV10": {"on_each_member's_sign": {"agree": 2, "disagree": 0}, "on_each_pair's_order": {"agree": 1, "disagree": 0}, "mean_difference": -74.5, "mean_absolute_difference_as_percent_of_the_mean_size": 2.4, "mean_absolute_difference_in_changes_between_members_as_percent_of_their_mean_size": 18.8}, "PBEsol against r²SCAN+rVV10": {"on_each_member's_sign": {"agree": 2, "disagree": 0}, "on_each_pair's_order": {"agree": 1, "disagree": 0}, "mean_difference": -59.5, "mean_absolute_difference_as_percent_of_the_mean_size": 1.9, "mean_absolute_difference_in_changes_between_members_as_percent_of_their_mean_size": 31.2}}}, {"quantity": "the harmonic wavenumber of the mean umbrella of CH₃ on M, after the step, in cm⁻¹", "methods_and_checks": ["Plane-wave PAW DFT on slabs in VASP 6.6.1, with each method's force constants at its own minimum, for the atoms around the named group alone. In the quantity's name, M stands for an added group's central atom, A for one of the face's own atoms other than C, N, O or a chalcogen, and Hal for a halogen. A mean is over r²SCAN+rVV10's modes of that motion, by our code's assignment, whatever their phase or intensity, so neither it nor a highest mode need be where a member's band peaks. The other methods' modes are matched to those. Anharmonicity, which these values lack, lowers a stretch of H by about 4%, or more if it's hydrogen-bonded. Against 27 measured bands of groups on oxides and nitrides, mostly as powders or films, r²SCAN+rVV10's wavenumbers (with anharmonicity for stretches of H, and otherwise harmonic) are a median 1.5% off, or 27 cm⁻¹, with 11 too high. 25 are within 6%, and the worst is 9% off. Of 24 differences of 20 cm⁻¹ or more between like bands, 19 have the right sign, and their median error is 60%. 2 more measured bands couldn't be matched with a calculated one. 1 hadn't finished, and couldn't turn the verdict. That missed our marks, which were a median of 2.5%, nine in ten within 6%, four signs in five, and differences to 50%."], "members": [{"member": "hydroxylated monoclinic HfO₂(-111), with 2.3 terminal OH and 2.3 bridging OH per nm²", "note": "Here it's the mean umbrella of CH₃ on In. Its own record lists a doubt.", "r²SCAN+rVV10": 1182.0, "rev-vdW-DF2": 1152.0, "PBEsol": 1133.0}, {"member": "α-cristobalite SiO₂(101) with 4.9 single silanols per nm²", "note": "Here it's the mean umbrella of CH₃ on In.", "r²SCAN+rVV10": 1189.0, "rev-vdW-DF2": 1158.0, "PBEsol": 1141.0}], "agreement": {"margin": 10.0, "all methods": {"on_each_member's_sign": {"agree": 2, "disagree": 0}, "on_each_pair's_order": {"agree": 0, "disagree": 0, "too_close_to_tell": 1}}, "rev-vdW-DF2 against r²SCAN+rVV10": {"on_each_member's_sign": {"agree": 2, "disagree": 0}, "on_each_pair's_order": {"agree": 0, "disagree": 0, "too_close_to_tell": 1}, "mean_difference": -30.5, "mean_absolute_difference_as_percent_of_the_mean_size": 2.6, "mean_absolute_difference_in_changes_between_members_as_percent_of_their_mean_size": null}, "PBEsol against r²SCAN+rVV10": {"on_each_member's_sign": {"agree": 2, "disagree": 0}, "on_each_pair's_order": {"agree": 0, "disagree": 0, "too_close_to_tell": 1}, "mean_difference": -48.5, "mean_absolute_difference_as_percent_of_the_mean_size": 4.1, "mean_absolute_difference_in_changes_between_members_as_percent_of_their_mean_size": null}}}, {"quantity": "the harmonic wavenumber of the highest heavy-atom stretch of OH on A and M, after the step, in cm⁻¹", "methods_and_checks": ["Plane-wave PAW DFT on slabs in VASP 6.6.1, with each method's force constants at its own minimum, for the atoms around the named group alone. In the quantity's name, M stands for an added group's central atom, A for one of the face's own atoms other than C, N, O or a chalcogen, and Hal for a halogen. A mean is over r²SCAN+rVV10's modes of that motion, by our code's assignment, whatever their phase or intensity, so neither it nor a highest mode need be where a member's band peaks. The other methods' modes are matched to those. Anharmonicity, which these values lack, lowers a stretch of H by about 4%, or more if it's hydrogen-bonded. Against 27 measured bands of groups on oxides and nitrides, mostly as powders or films, r²SCAN+rVV10's wavenumbers (with anharmonicity for stretches of H, and otherwise harmonic) are a median 1.5% off, or 27 cm⁻¹, with 11 too high. 25 are within 6%, and the worst is 9% off. Of 24 differences of 20 cm⁻¹ or more between like bands, 19 have the right sign, and their median error is 60%. 2 more measured bands couldn't be matched with a calculated one. 1 hadn't finished, and couldn't turn the verdict. That missed our marks, which were a median of 2.5%, nine in ten within 6%, four signs in five, and differences to 50%."], "members": [{"member": "hydroxylated monoclinic HfO₂(-111), with 2.3 terminal OH and 2.3 bridging OH per nm²", "note": "Here it's the highest heavy-atom stretch of OH on Hf and In. Its own record lists a doubt.", "r²SCAN+rVV10": 486.0, "rev-vdW-DF2": 466.0, "PBEsol": 480.0}, {"member": "α-cristobalite SiO₂(101) with 4.9 single silanols per nm²", "note": "Here it's the highest heavy-atom stretch of OH on In and Si.", "r²SCAN+rVV10": 862.0, "rev-vdW-DF2": 832.0, "PBEsol": 844.0}], "agreement": {"margin": 10.0, "all methods": {"on_each_member's_sign": {"agree": 2, "disagree": 0}, "on_each_pair's_order": {"agree": 1, "disagree": 0}}, "rev-vdW-DF2 against r²SCAN+rVV10": {"on_each_member's_sign": {"agree": 2, "disagree": 0}, "on_each_pair's_order": {"agree": 1, "disagree": 0}, "mean_difference": -25.0, "mean_absolute_difference_as_percent_of_the_mean_size": 3.7, "mean_absolute_difference_in_changes_between_members_as_percent_of_their_mean_size": 2.7}, "PBEsol against r²SCAN+rVV10": {"on_each_member's_sign": {"agree": 2, "disagree": 0}, "on_each_pair's_order": {"agree": 1, "disagree": 0}, "mean_difference": -12.0, "mean_absolute_difference_as_percent_of_the_mean_size": 1.8, "mean_absolute_difference_in_changes_between_members_as_percent_of_their_mean_size": 3.2}}}, {"quantity": "the harmonic wavenumber of the highest heavy-atom stretch of CH₃ on M, after the step, in cm⁻¹", "methods_and_checks": ["Plane-wave PAW DFT on slabs in VASP 6.6.1, with each method's force constants at its own minimum, for the atoms around the named group alone. In the quantity's name, M stands for an added group's central atom, A for one of the face's own atoms other than C, N, O or a chalcogen, and Hal for a halogen. A mean is over r²SCAN+rVV10's modes of that motion, by our code's assignment, whatever their phase or intensity, so neither it nor a highest mode need be where a member's band peaks. The other methods' modes are matched to those. Anharmonicity, which these values lack, lowers a stretch of H by about 4%, or more if it's hydrogen-bonded. Against 27 measured bands of groups on oxides and nitrides, mostly as powders or films, r²SCAN+rVV10's wavenumbers (with anharmonicity for stretches of H, and otherwise harmonic) are a median 1.5% off, or 27 cm⁻¹, with 11 too high. 25 are within 6%, and the worst is 9% off. Of 24 differences of 20 cm⁻¹ or more between like bands, 19 have the right sign, and their median error is 60%. 2 more measured bands couldn't be matched with a calculated one. 1 hadn't finished, and couldn't turn the verdict. That missed our marks, which were a median of 2.5%, nine in ten within 6%, four signs in five, and differences to 50%."], "members": [{"member": "hydroxylated monoclinic HfO₂(-111), with 2.3 terminal OH and 2.3 bridging OH per nm²", "note": "Here it's the highest heavy-atom stretch of CH₃ on In. Its own record lists a doubt.", "r²SCAN+rVV10": 523.0, "rev-vdW-DF2": 504.0, "PBEsol": 519.0}, {"member": "α-cristobalite SiO₂(101) with 4.9 single silanols per nm²", "note": "Here it's the highest heavy-atom stretch of CH₃ on In.", "r²SCAN+rVV10": 535.0, "rev-vdW-DF2": 519.0, "PBEsol": 535.0}], "agreement": {"margin": 10.0, "all methods": {"on_each_member's_sign": {"agree": 2, "disagree": 0}, "on_each_pair's_order": {"agree": 1, "disagree": 0}}, "rev-vdW-DF2 against r²SCAN+rVV10": {"on_each_member's_sign": {"agree": 2, "disagree": 0}, "on_each_pair's_order": {"agree": 1, "disagree": 0}, "mean_difference": -17.5, "mean_absolute_difference_as_percent_of_the_mean_size": 3.3, "mean_absolute_difference_in_changes_between_members_as_percent_of_their_mean_size": 25.0}, "PBEsol against r²SCAN+rVV10": {"on_each_member's_sign": {"agree": 2, "disagree": 0}, "on_each_pair's_order": {"agree": 1, "disagree": 0}, "mean_difference": -2.0, "mean_absolute_difference_as_percent_of_the_mean_size": 0.4, "mean_absolute_difference_in_changes_between_members_as_percent_of_their_mean_size": 33.3}}}]}